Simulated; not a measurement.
{"formula": "KLiOsBr6", "space_group": "P-31c", "property": "refractive index and optical absorption", "method": {"name": "r²SCAN+rVV10 by independent particles, moved to HSE06's gap, without excitons, local fields, phonons or spin–orbit coupling", "program": "dft", "known_error": "In our test on PbTe, whose gap spin–orbit coupling nearly closes, this method falsely made it a solar cell of 28% efficiency."}, "notes": ["Spin–orbit coupling, which is left out, may change the gap and this spectrum.", "The onsets share the error of HSE06's gap. In our one test on a magnet of a 4d or 5d metal HSE06's gap was about 2 eV wider than the measured one, and in 44 magnetic insulators of 3d metals it missed by 0.7 eV on average.", "Coordinates of k are in the reciprocal axes of the conventional cell.", "The remaining notes are on the crystal's structure and ground state.", "The ground state's two gaps alone don't show whether spin–orbit coupling has inverted the bands.", "Without a U, the gap in r²SCAN+rVV10 of a compound with moments on an open d shell can be several times too narrow.", "With spin–orbit coupling a gap in r²SCAN+rVV10 is usually too narrow, unless the bands are inverted, so it needn't be nearer the real one than the gap without.", "The magnetic orders were compared without spin–orbit coupling, which is strong on Os, and can change which is lowest.", "r²SCAN+rVV10 can choose the wrong magnetic order, or give one to a crystal that really has none."], "caution": "Some of these results are doubtful; see the notes after them.", "values": {"refractive_index_at_long_wavelengths": 2.09, "electronic_permittivity": 4.38, "refractive_index_at_589_nm": 1.93, "refractive_index_at_589_nm_by_polarisation": {"across c": 1.91, "along c": 1.97}, "birefringence_at_long_wavelengths": 0.07, "birefringence_at_589_nm": 0.06, "abbe_number": null, "onset_of_direct_absorption_at_1_per_μm_eV": 1.45, "onset_above_band_gap_eV": 0.02, "onset_of_direct_absorption_at_10_per_μm_eV": 1.52, "direct_absorption_at_589_nm_per_μm": 0, "efficiency_of_an_ideal_solar_cell_0.5_μm_thick_by_direct_absorption_percent": 17.4}, "structure": {"cell": {"a": 6.733, "c": 13.891}, "sites": [["K", "2b", 0, 0, 0], ["Li", "2c", "1/3", "2/3", 0.25], ["Os", "2d", "2/3", "1/3", 0.25], ["Br", "12i", 0.0204, 0.3801, 0.6453]], "relaxed_in": "r²SCAN+rVV10", "starting_structure": "a calculated one from the Alexandria database"}, "ground_state": {"method": "r²SCAN+rVV10", "program": "dft", "energy_above_hull_meV_per_atom": 55, "magnetic_order": "ferromagnetic", "kind_of_order_is_decided_in_this_method": false}, "notes_on_the_results": {"notes": ["Spin–orbit coupling takes much of r²SCAN+rVV10's gap, so this spectrum, which lacks it, may be far from the real one.", "Every transition is moved up by 1.09 eV, which makes the least direct gap 1.44 eV, as in HSE06. That is also its band gap, to within 0.02 eV.", "The transition across r²SCAN+rVV10's least direct gap, at a point near k = (0.29, 0.29, 0.15), is forbidden or nearly so: its Kane energy 2|p|²/m is under 0.01 eV. No transition at that point up to 3.0 eV higher has a mean Kane energy of 1 eV. But absorption is strong just above that gap, so the transition across the least direct gap doesn't describe the edge.", "The polarisations' onsets lie close together: their spread, from where one reaches 1 per μm to where all do, is 0.07 eV.", "Up to 8 eV, the mean ε₂, smoothed by 0.1 eV, has 5 peaks, of which the lowest in energy and the most prominent are 3.5 at 1.6 eV, 3.1 at 3.5 eV, 3.9 at 5.4 eV and 5.2 at 7.0 eV.", "The mean index rises by 0.5365 from 656 to 486 nm, for an Abbe number of 1.7, which doesn't count, since the crystal absorbs at or near those wavelengths.", "Sunlight (AM1.5G) offers 31.7 mA/cm² above the band gap of 1.43 eV, of which a film 500 nm thick on a mirror, with no reflection at its front, absorbs 17.0. With only the radiative loss of a perfect absorber with that gap, a film's efficiency would be 17.4%. That is as uncertain as the absorption near the edge.", "The shift exceeds the gap that it corrects, so the strength of the absorption near the edge is uncertain. Where that absorption is strong, the index is uncertain too, even at long wavelengths. In a magnet one shift for all transitions is crude, and those within an ion's own shell, which colour many such crystals, are missing. If p, d or f levels of Os form a band edge, spin–orbit coupling mixes them, which can brighten a weak or forbidden transition, though not one that parity forbids.", "The remaining notes are on the crystal's structure and ground state.", "The magnetic order is undecided, since the lowest states are too close to rank with confidence.", "By the formula's charges, its Os has four 5d electrons, and in an octahedron spin–orbit coupling usually leaves such an ion with no moment (J = 0). So the real crystal may well have no moments on Os, and no order of them. In our tests K₂OsBr₆ and Ba₂YIrO₆ kept their moments even with the coupling, though both are really non-magnetic (Warzanowski et al., doi:10.1103/PhysRevB.108.125120, 2023; and Hammerath et al., arXiv:1707.06027, 2017)."]}, "run_times": {"this_property": ["HSE06 single point with band energies (18 atoms, 18 k-points, bands at 5 k-points, spin-polarised): 80 s on 16 vCPUs (Intel Xeon).", "r²SCAN+rVV10 single point with independent-particle optics (18 atoms, 96 k-points, 178 bands, k·p interpolation between the k-points, spin-polarised): 69 s on 16 vCPUs (Intel Xeon).", "r²SCAN+rVV10 single point with independent-particle optics (18 atoms, 96 k-points, 1 k-point for the optics, 34 empty bands, spin-polarised): 83 s on 16 vCPUs (Intel Xeon).", "Together these used 62 vCPU-minutes."]}}